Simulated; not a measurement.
{"formula": "Sc", "space_group": "P6_3/mmc", "property": "a calculation that gave no result", "of": "relaxed structure and ground state", "method": {"name": "HSEsol", "program": "dft", "in_general": "The crystal is relaxed with density functional theory in a plane-wave PAW code, using HSEsol, a hybrid of PBEsol with a quarter of exact exchange at short range, with spin. DFT starts from a learned potential's guess (PET-MAD or PET-OMat) where that lies near the starting structure, and from the starting structure too where the guess goes far. A few collinear magnetic orders are tried wherever a moment survives, and the relaxation keeps the starting symmetry unless such an order lowers it. All this is at 0 K, for perfectly ordered crystals, without zero-point energy, spin–orbit coupling, a Hubbard U or long-range dispersion forces. Here r²SCAN relaxes each crystal first and searches its magnetic orders. HSEsol then relaxes it again on a coarser k-mesh, and its energy is corrected to the usual mesh by the change that r²SCAN shows between the two. In HSE06, where we tested it, that leaves an error of about 2 meV per atom in an insulator, and up to 20 in a metal. Where both functionals give a crystal no moments and a gap of over 0.15 eV, and r²SCAN shows that the coarser mesh displaces its structure, that is corrected in the same way."}, "notes": ["Its times may leave out other runs that it had begun."], "structure": {"relaxed_in": null, "starting_structure": "a measured one from the Crystallography Open Database", "before_relaxation": {"space_group": "P6_3/mmc", "cell": {"a": 3.309, "c": 5.268}, "sites": [["Sc", "2c", "1/3", "2/3", 0.25]]}}, "notes_on_the_results": {"notes": ["The electrons did not reach self-consistency."]}, "run_times": {"this_calculation": ["r²SCAN single point, 9 runs: from 2 s (2 atoms, 245 k-points, spin-polarised) to 22 s (4 atoms, 784 k-points, spin-polarised, light settings) on 4 vCPUs, summing to 85 s.", "r²SCAN single point, 2 runs (spin-polarised, light settings): 18 s (4 atoms, 784 k-points) and 37 s (8 atoms, 384 k-points) on 16 vCPUs.", "r²SCAN relaxation (2 atoms, 2,250 k-points, spin-polarised, 4 steps): 19 s on 4 vCPUs (AMD EPYC).", "r²SCAN relaxation, 4 runs (spin-polarised): from 12 s (4 atoms, 484 k-points, 4 steps) to 18 s (4 atoms, 2,800 k-points, 3 steps) on 16 vCPUs, summing to 60 s.", "HSEsol single point, 2 runs (spin-polarised): 64 s (2 atoms, 1,152 k-points) and 3.0 min (4 atoms, 576 k-points) on 16 vCPUs.", "HSEsol relaxation, with its SCF unconverged, 2 runs (2 atoms, 1,152 k-points, spin-polarised): 24 to 44 s each on 16 vCPUs.", "Together these used 2.0 vCPU-hours."]}}